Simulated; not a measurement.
{"series": "Ions by the loss of X from SnF2X2, in the gas", "what_changes": "the ligand X", "about": "These values are gathered from the members' own records, and the series may have further members that aren't given here. A pair of members is compared in the methods that have both. The methods disagree on it if two put it in opposite orders, each by more than any stated margin, and it's otherwise too close to tell if one is within that margin. Signs are counted likewise. A percentage is null where the mean size is within the margin. Agreement between methods doesn't show that they're right.", "quantities": [{"quantity": "the threshold at 0 K of dissociative attachment, with the electron on what is lost, in eV", "methods_and_checks": ["A threshold is the least energy that an electron has to bring for the parts at rest, with no barrier or resonance calculated, and a negative one means that the step gives out energy. Single points in PySCF, in a triple-zeta basis with diffuse functions (quadruple zeta for CCSD(T)), on ωB97X-D3(BJ) structures, with a shared spin–orbit shift and, unless the value is vertical, zero-point energy. A member may never have been made. Each ion has the lowest form that any start reached. Other isomers weren't searched for, and may lie lower. Thresholds of attachment aren't checked against measurements."], "members": [{"member": "e⁻ + SnH2F2 → SnHF2 + H⁻ (X = H)", "ωB97M-V": 2.32, "PBE0-D3(BJ)": 2.37, "r²SCAN-D4": 2.25, "B2GP-PLYP-D3(BJ)": 2.5, "CCSD(T)": 2.42}, {"member": "e⁻ + SnMe2F2 → SnMeF2 + CH3⁻ (X = Me)", "ωB97M-V": 2.9, "PBE0-D3(BJ)": 2.92, "r²SCAN-D4": 2.77, "B2GP-PLYP-D3(BJ)": 2.94, "CCSD(T)": 2.94}, {"member": "e⁻ + SnF2Cl2 → SnF2Cl + Cl⁻ (X = Cl)", "ωB97M-V": -0.02, "PBE0-D3(BJ)": -0.02, "r²SCAN-D4": -0.08, "B2GP-PLYP-D3(BJ)": 0.0, "CCSD(T)": 0.1}, {"member": "e⁻ + SnF2Br2 → SnF2Br + Br⁻ (X = Br)", "ωB97M-V": -0.29, "PBE0-D3(BJ)": -0.28, "r²SCAN-D4": -0.35, "B2GP-PLYP-D3(BJ)": -0.24, "CCSD(T)": -0.2}, {"member": "e⁻ + SnF2(NH2)2 → SnF2(NH2) + NH2⁻ (X = NH2, amido)", "ωB97M-V": 2.42, "PBE0-D3(BJ)": 2.39, "r²SCAN-D4": 2.23, "B2GP-PLYP-D3(BJ)": 2.4, "CCSD(T)": 2.46}, {"member": "e⁻ + SnF2(OH)2 → SnF2(OH) + OH⁻ (X = OH, hydroxo)", "ωB97M-V": 1.95, "PBE0-D3(BJ)": 1.95, "r²SCAN-D4": 1.88, "B2GP-PLYP-D3(BJ)": 1.93, "CCSD(T)": 2.05}], "agreement": {"margin": 0.05, "all methods": {"on_each_member's_sign": {"agree": 5, "disagree": 1}, "on_each_pair's_order": {"agree": 14, "disagree": 1}}, "PBE0-D3(BJ) against ωB97M-V": {"on_each_member's_sign": {"agree": 5, "disagree": 0, "too_close_to_tell": 1}, "on_each_pair's_order": {"agree": 14, "disagree": 0, "too_close_to_tell": 1}, "mean_difference": 0.00833, "mean_absolute_difference_as_percent_of_the_mean_size": 1.1, "mean_absolute_difference_in_changes_between_members_as_percent_of_their_mean_size": 2.0}, "r²SCAN-D4 against ωB97M-V": {"on_each_member's_sign": {"agree": 5, "disagree": 0, "too_close_to_tell": 1}, "on_each_pair's_order": {"agree": 14, "disagree": 0, "too_close_to_tell": 1}, "mean_difference": -0.0967, "mean_absolute_difference_as_percent_of_the_mean_size": 5.9, "mean_absolute_difference_in_changes_between_members_as_percent_of_their_mean_size": 3.6}, "B2GP-PLYP-D3(BJ) against ωB97M-V": {"on_each_member's_sign": {"agree": 5, "disagree": 0, "too_close_to_tell": 1}, "on_each_pair's_order": {"agree": 14, "disagree": 1}, "mean_difference": 0.0417, "mean_absolute_difference_as_percent_of_the_mean_size": 3.3, "mean_absolute_difference_in_changes_between_members_as_percent_of_their_mean_size": 5.2}, "CCSD(T) against ωB97M-V": {"on_each_member's_sign": {"agree": 5, "disagree": 0, "too_close_to_tell": 1}, "on_each_pair's_order": {"agree": 14, "disagree": 0, "too_close_to_tell": 1}, "mean_difference": 0.0817, "mean_absolute_difference_as_percent_of_the_mean_size": 4.9, "mean_absolute_difference_in_changes_between_members_as_percent_of_their_mean_size": 2.5}}}, {"quantity": "the threshold at 0 K of dissociative ionisation, in eV", "methods_and_checks": ["A threshold is the least energy that an electron has to bring for the parts at rest, with no barrier or resonance calculated, and a negative one means that the step gives out energy. Single points in PySCF, in a triple-zeta basis with diffuse functions (quadruple zeta for CCSD(T)), on ωB97X-D3(BJ) structures, with a shared spin–orbit shift and, unless the value is vertical, zero-point energy. A member may never have been made. Each ion has the lowest form that any start reached. Other isomers weren't searched for, and may lie lower. The check that follows covers only the members that are marked as within it. On 16 measured thresholds of dissociative ionisation (of halomethanes, three hydrides and three carbonyls), ωB97M-V is off by a mean of 0.25 eV (2.1%), which passes the limit of 3% that was set beforehand, as do its trends."], "members": [{"member": "e⁻ + SnH2F2 → SnHF2⁺ + H + 2 e⁻ (X = H)", "ωB97M-V": 12.01, "PBE0-D3(BJ)": 11.92, "r²SCAN-D4": 11.96, "B2GP-PLYP-D3(BJ)": 11.96, "CCSD(T)": 12.05}, {"member": "e⁻ + SnMe2F2 → SnMeF2⁺ + CH3 + 2 e⁻ (X = Me)", "ωB97M-V": 11.29, "PBE0-D3(BJ)": 11.2, "r²SCAN-D4": 11.06, "B2GP-PLYP-D3(BJ)": 11.24, "CCSD(T)": 11.34}, {"member": "e⁻ + SnF2Cl2 → SnF2Cl⁺ + Cl + 2 e⁻ (X = Cl)", "ωB97M-V": 13.09, "PBE0-D3(BJ)": 13.05, "r²SCAN-D4": 13.1, "B2GP-PLYP-D3(BJ)": 13.05, "CCSD(T)": 13.11}, {"member": "e⁻ + SnF2Br2 → SnF2Br⁺ + Br + 2 e⁻ (X = Br)", "ωB97M-V": 12.23, "PBE0-D3(BJ)": 12.29, "r²SCAN-D4": 12.35, "B2GP-PLYP-D3(BJ)": 12.29, "CCSD(T)": 12.31}, {"member": "e⁻ + SnF2(NH2)2 → SnF2(NH2)⁺ + NH2 + 2 e⁻ (X = NH2, amido)", "note": "SnF2(NH2)⁺ keeps 1 imaginary mode, of up to 148i cm⁻¹, which pushing the atoms that way didn't remove.", "ωB97M-V": 11.87, "PBE0-D3(BJ)": 11.76, "r²SCAN-D4": 11.7, "B2GP-PLYP-D3(BJ)": 11.85, "CCSD(T)": 11.94}, {"member": "e⁻ + SnF2(OH)2 → SnF2(OH)⁺ + OH + 2 e⁻ (X = OH, hydroxo)", "ωB97M-V": 13.05, "PBE0-D3(BJ)": 12.93, "r²SCAN-D4": 12.96, "B2GP-PLYP-D3(BJ)": 13.06, "CCSD(T)": 13.16}], "agreement": {"margin": 0.05, "all methods": {"on_each_member's_sign": {"agree": 6, "disagree": 0}, "on_each_pair's_order": {"agree": 14, "disagree": 0, "too_close_to_tell": 1}}, "PBE0-D3(BJ) against ωB97M-V": {"on_each_member's_sign": {"agree": 6, "disagree": 0}, "on_each_pair's_order": {"agree": 14, "disagree": 0, "too_close_to_tell": 1}, "mean_difference": -0.065, "mean_absolute_difference_as_percent_of_the_mean_size": 0.7, "mean_absolute_difference_in_changes_between_members_as_percent_of_their_mean_size": 8.7}, "r²SCAN-D4 against ωB97M-V": {"on_each_member's_sign": {"agree": 6, "disagree": 0}, "on_each_pair's_order": {"agree": 14, "disagree": 0, "too_close_to_tell": 1}, "mean_difference": -0.0683, "mean_absolute_difference_as_percent_of_the_mean_size": 0.9, "mean_absolute_difference_in_changes_between_members_as_percent_of_their_mean_size": 18.3}, "B2GP-PLYP-D3(BJ) against ωB97M-V": {"on_each_member's_sign": {"agree": 6, "disagree": 0}, "on_each_pair's_order": {"agree": 14, "disagree": 0, "too_close_to_tell": 1}, "mean_difference": -0.015, "mean_absolute_difference_as_percent_of_the_mean_size": 0.3, "mean_absolute_difference_in_changes_between_members_as_percent_of_their_mean_size": 5.9}, "CCSD(T) against ωB97M-V": {"on_each_member's_sign": {"agree": 6, "disagree": 0}, "on_each_pair's_order": {"agree": 14, "disagree": 0, "too_close_to_tell": 1}, "mean_difference": 0.0617, "mean_absolute_difference_as_percent_of_the_mean_size": 0.5, "mean_absolute_difference_in_changes_between_members_as_percent_of_their_mean_size": 4.6}}}, {"quantity": "the threshold at 0 K of dissociative attachment, with the electron on what remains, in eV", "methods_and_checks": ["A threshold is the least energy that an electron has to bring for the parts at rest, with no barrier or resonance calculated, and a negative one means that the step gives out energy. Single points in PySCF, in a triple-zeta basis with diffuse functions (quadruple zeta for CCSD(T)), on ωB97X-D3(BJ) structures, with a shared spin–orbit shift and, unless the value is vertical, zero-point energy. A member may never have been made. Each ion has the lowest form that any start reached. Other isomers weren't searched for, and may lie lower. Thresholds of attachment aren't checked against measurements."], "members": [{"member": "e⁻ + SnH2F2 → SnHF2⁻ + H (X = H)", "ωB97M-V": 0.08, "PBE0-D3(BJ)": 0.04, "r²SCAN-D4": 0.06, "B2GP-PLYP-D3(BJ)": 0.0, "CCSD(T)": 0.11}, {"member": "e⁻ + SnMe2F2 → SnMeF2⁻ + CH3 (X = Me)", "ωB97M-V": 0.08, "PBE0-D3(BJ)": 0.1, "r²SCAN-D4": -0.09, "B2GP-PLYP-D3(BJ)": 0.02, "CCSD(T)": 0.09}, {"member": "e⁻ + SnF2Cl2 → SnF2Cl⁻ + Cl (X = Cl)", "ωB97M-V": -0.56, "PBE0-D3(BJ)": -0.52, "r²SCAN-D4": -0.49, "B2GP-PLYP-D3(BJ)": -0.66, "CCSD(T)": -0.54}, {"member": "e⁻ + SnF2Br2 → SnF2Br⁻ + Br (X = Br)", "ωB97M-V": -1.15, "PBE0-D3(BJ)": -1.0, "r²SCAN-D4": -0.97, "B2GP-PLYP-D3(BJ)": -1.12, "CCSD(T)": -1.07}, {"member": "e⁻ + SnF2(NH2)2 → SnF2(NH2)⁻ + NH2 (X = NH2, amido)", "ωB97M-V": -0.15, "PBE0-D3(BJ)": -0.15, "r²SCAN-D4": -0.26, "B2GP-PLYP-D3(BJ)": -0.2, "CCSD(T)": -0.09}, {"member": "e⁻ + SnF2(OH)2 → SnF2(OH)⁻ + OH (X = OH, hydroxo)", "ωB97M-V": -0.09, "PBE0-D3(BJ)": -0.09, "r²SCAN-D4": -0.07, "B2GP-PLYP-D3(BJ)": -0.11, "CCSD(T)": 0.04}], "agreement": {"margin": 0.05, "all methods": {"on_each_member's_sign": {"agree": 3, "disagree": 1, "too_close_to_tell": 2}, "on_each_pair's_order": {"agree": 13, "disagree": 1, "too_close_to_tell": 1}}, "PBE0-D3(BJ) against ωB97M-V": {"on_each_member's_sign": {"agree": 5, "disagree": 0, "too_close_to_tell": 1}, "on_each_pair's_order": {"agree": 14, "disagree": 0, "too_close_to_tell": 1}, "mean_difference": 0.0283, "mean_absolute_difference_as_percent_of_the_mean_size": 11.8, "mean_absolute_difference_in_changes_between_members_as_percent_of_their_mean_size": 13.4}, "r²SCAN-D4 against ωB97M-V": {"on_each_member's_sign": {"agree": 5, "disagree": 1}, "on_each_pair's_order": {"agree": 13, "disagree": 0, "too_close_to_tell": 2}, "mean_difference": -0.005, "mean_absolute_difference_as_percent_of_the_mean_size": 27.0, "mean_absolute_difference_in_changes_between_members_as_percent_of_their_mean_size": 28.7}, "B2GP-PLYP-D3(BJ) against ωB97M-V": {"on_each_member's_sign": {"agree": 4, "disagree": 0, "too_close_to_tell": 2}, "on_each_pair's_order": {"agree": 14, "disagree": 0, "too_close_to_tell": 1}, "mean_difference": -0.0467, "mean_absolute_difference_as_percent_of_the_mean_size": 16.1, "mean_absolute_difference_in_changes_between_members_as_percent_of_their_mean_size": 10.3}, "CCSD(T) against ωB97M-V": {"on_each_member's_sign": {"agree": 5, "disagree": 0, "too_close_to_tell": 1}, "on_each_pair's_order": {"agree": 13, "disagree": 0, "too_close_to_tell": 2}, "mean_difference": 0.055, "mean_absolute_difference_as_percent_of_the_mean_size": 15.6, "mean_absolute_difference_in_changes_between_members_as_percent_of_their_mean_size": 10.0}}}]}